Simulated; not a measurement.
{"material": "amorphous HfO₂", "defect": "Ru in place of Hf", "method": "These results are calculated by density functional theory, in the hybrid HSE06 unless a key names another functional. The film is modelled by 6 periodic cells, with no surface, which were chosen from 12 for a low energy and a wide gap. First the learned potential PET-MAD-S 1.6 quenched them from the melt at about 70 K/ps, with springs to keep hot anions from pairing. r²SCAN then aged each by keeping whichever of over 100 local disturbances lowered it, and r²SCAN+rVV10 relaxed it to zero stress. Plain r²SCAN then relaxed its atoms once more. Each site is a random Hf atom of a cell. The film only relaxes about the defect, and isn't melted or annealed with it, so an impurity that was there during growth may be bonded otherwise. Our plane-wave PAW DFT code relaxed each charge at fixed volume and spin, first in r²SCAN (500 eV) from distorted starts and from the neighbouring charges' structures, and then in HSE06 (450 eV) from the best of those, and at some sites also from the bond that two holes make in the cell with nothing added, at Γ. Spin–orbit coupling and zero-point motion are left out. Charged cells have Kumagai and Oba's correction, and vertical levels that of Gake et al., both in our own code, with the film's dielectric constants from perturbation theory in r²SCAN, at Γ in one to three of its cells. A carrier that is trapped away from the defect gets a point charge of its own, even in a neutral cell. Where such a neutral has one pair and no spin, the defect's point charge is shifted by the dipole of the ions' moves. With a distant carrier the correction is rough, and can be off by more than the error stated below.", "known_error": "In our tests, mostly on vacancies, H and main-group guests in oxides and nitrides, a site's thermodynamic level in HSE06 moved by 0.05 eV in VASP at the same structures (root mean square), by 0.2 in a cell four times as large, and by 0.2 with 60% more starts, which moved a mean of six sites by 0.1. Most hardly moved, and a few by 1 eV or more. Those starts moved HSE06's vertical levels by 0.4 eV, and formation energies in both HSE06 and r²SCAN by 0.2, apart from two sites in Si₃N₄. Where we compared them, HSE06's gaps of such cells lay from about 1.5 eV under measured ones (SiO₂ and AlN) to about 1 over (Nb₂O₅), so whether a level near an edge is in a real film's gap isn't settled.", "check_against_measurements": "In HSE06, eleven vertical levels in amorphous oxides were 0.9 eV from measured absorption, photoemission and detrapping energies (root mean square), which misses our bar of 0.6, though an absorption also has the attraction that these leave out. The error in a change was 1.2 eV, against 2.1 for predicting none. HSE06's thermodynamic levels in two silicate glasses failed against redox potentials in melts: under 80% of pairs were in order, and changes were worse than predicting none. A melt compensates each charge and these cells don't, and the errors follow the defect's charge, by about 1 eV for each unit.", "definitions": "A level is the Fermi level at which two relaxed charges are equal in energy, whatever barrier lies between them. A vertical level keeps the atoms of its first charge, and has no attraction between electron and hole. Each method's edges are its own highest filled and lowest empty levels of the same cell with nothing added. They can be tail states, and they and the film's own traps can lie on the miscoordinated atoms that a fast quench leaves. U is the level at which a charge gains an electron less that at which it loses one. It is given only at sites where every carrier is on or beside the defect, and the spin on the Ru changes in both steps with no bond between anions made or broken, so its mean needn't be the difference of the mean levels. A carrier counts as spread if under about half of it lies in a sphere of 15 atoms' volume. So small a cell can't hold a shallow, hydrogen-like state. A state with no unpaired electron is spin-restricted. Each method has its own state of each charge, which is the lowest that it found before any correction, except that one with a spread carrier has to be 0.7 eV lower to count, and one with a carrier trapped elsewhere 0.5 eV. Charges that weren't tried can be lower, as the film itself can trap further carriers. A bond is any contact within 0.45 Å of the covalent radii's sum that no third atom bridges at over 80°. But two cations, or two anions, that have two N or O neighbours in common count as bonded only if they share a filled orbital near the gap. Formation energies have the Fermi level at the method's own valence edge, and exchange atoms with hcp Ru and hcp Hf. They leave out what the glass itself gained, where undoing the defect shows a gain. If the Ru held all the change, its formal valence would be the charge plus 4. An atom's spin or share is that in its Voronoi cell. Where a state lists contacts between the film's cations, two that have an N or O neighbour in common appear only if they share a filled orbital near the gap. A real bond can be missing from that list.", "charges_tried": ["+2", "+1", "0", "−1", "−2"], "site": "1 of 6", "place_angstrom": [3.37, 2.3, 9.87], "bonds_of_the_Hf_that_was_there_in_r2scan": "O at 2.02, O at 2.02, O at 2.05, O at 2.14, O at 2.18, O at 2.23 Å", "the_host_cells_atoms_by_number_of_bonds_in_r2scan": {"Hf": {"6": 14, "7": 14, "8": 8}, "O": {"2": 1, "3": 41, "4": 29, "5": 1}}, "structure_before_relaxing_made_from_the_r2scan_host": {"lattice_angstrom": [[10.566, 0.143, -0.157], [0.142, 10.863, -0.103], [-0.16, -0.101, 11.085]], "positions_angstrom": {"Hf1": [2.83, 9.88, 4.2], "Hf2": [1.1, 7.46, 5.82], "Hf3": [1.39, 3.92, 6.67], "Hf4": [3.85, 0.9, 6.82], "Hf5": [7.63, 8.93, 0.02], "Hf6": [0.51, 0.97, 2.54], "Hf7": [5.43, 5.91, 0.82], "Hf8": [6.88, 2.79, 9.57], "Hf9": [0.2, 3.37, 9.79], "Hf10": [7.76, 5.95, 9.0], "Hf11": [4.7, 8.28, 9.58], "Hf12": [6.27, 1.46, 5.02], "Hf13": [2.4, 4.17, 1.29], "Hf14": [4.3, 10.54, 1.34], "Hf15": [9.91, 8.02, 3.05], "Hf16": [9.15, 10.54, 5.29], "Hf17": [4.66, 7.24, 6.59], "Hf18": [7.89, 0.35, 2.36], "Hf19": [9.37, 0.56, 10.02], "Hf20": [6.86, 10.21, 8.13], "Hf21": [10.09, 8.23, 8.78], "Hf22": [8.76, 3.55, 6.16], "Hf23": [6.33, 8.5, 3.11], "Hf24": [0.06, 4.59, 3.46], "Hf25": [2.98, 2.38, 4.25], "Hf26": [1.3, 10.69, 7.79], "Hf27": [5.25, 2.62, 1.64], "Hf28": [8.43, 3.65, 1.19], "Hf29": [0.07, 6.25, 0.44], "Hf30": [7.87, 7.48, 5.91], "Hf31": [2.57, 5.91, 9.0], "Hf32": [5.49, 4.24, 6.86], "Hf33": [1.37, 9.25, 11.39], "Hf34": [6.95, 5.21, 3.91], "Hf35": [3.57, 5.76, 3.68], "O36": [3.37, 9.23, 10.92], "O37": [9.57, 8.49, 5.09], "O38": [4.22, 0.54, 4.81], "O39": [8.63, 4.25, 3.15], "O40": [2.27, 2.12, 6.36], "O41": [9.65, 5.28, 9.69], "O42": [1.65, 5.54, 2.61], "O43": [7.63, 1.1, 8.89], "O44": [7.4, 4.0, 7.93], "O45": [3.64, 5.94, 1.58], "O46": [0.39, 12.24, 8.94], "O47": [6.81, 3.52, 5.24], "O48": [5.11, 5.43, 5.17], "O49": [10.19, 3.73, 7.6], "O50": [8.99, 2.66, 10.37], "O51": [10.46, 3.65, 5.08], "O52": [4.62, 2.68, 5.79], "O53": [3.1, 7.26, 5.18], "O54": [4.35, 1.15, 11.2], "O55": [5.33, 8.9, 7.7], "O56": [0.48, 11.11, 0.58], "O57": [2.15, -0.59, 2.12], "O58": [1.9, 2.61, -0.04], "O59": [2.14, 3.74, 8.69], "O60": [1.23, 8.68, 4.12], "O61": [7.28, 10.46, 4.15], "O62": [7.04, 4.73, 10.56], "O63": [3.84, 1.41, 2.5], "O64": [6.16, 7.8, 1.01], "O65": [2.97, 0.69, 8.67], "O66": [1.38, 2.88, 2.81], "O67": [6.01, 9.84, 10.01], "O68": [10.43, 4.32, 0.96], "O69": [8.49, 10.78, 0.35], "O70": [8.93, 7.05, 7.67], "O71": [0.64, 8.7, 7.35], "O72": [0.51, 8.13, 1.46], "O73": [8.61, 9.6, 9.19], "O74": [5.5, 6.5, 3.01], "O75": [8.98, 7.48, 10.52], "O76": [10.68, 6.4, 4.44], "O77": [6.57, 1.85, 3.04], "O78": [4.28, 3.85, 0.23], "O79": [2.4, 4.37, 4.91], "O80": [1.57, 5.08, 10.73], "O81": [3.95, 5.31, 7.51], "O82": [3.97, 3.81, 2.96], "O83": [7.83, 7.12, 3.82], "O84": [8.25, 5.44, 5.61], "O85": [5.99, 8.08, 5.23], "O86": [9.84, 10.76, 3.3], "O87": [0.06, 11.17, 6.43], "O88": [6.11, -0.6, 1.78], "O89": [9.62, 6.34, 2.04], "O90": [6.39, 6.3, 7.3], "O91": [4.21, 6.37, 10.19], "O92": [3.28, 7.69, 8.19], "O93": [6.61, 7.43, 9.67], "O94": [6.91, 2.36, 0.45], "O95": [5.85, 0.65, 6.95], "O96": [9.22, 1.97, 2.02], "O97": [1.09, 7.4, 10.07], "O98": [8.2, 1.56, 5.74], "O99": [6.47, 4.42, 1.95], "O100": [8.0, 9.49, 6.66], "O101": [0.52, 9.84, 9.56], "O102": [8.29, 8.94, 2.13], "O103": [1.32, 5.94, 7.26], "O104": [1.69, 0.76, 4.18], "O105": [2.78, 10.13, 6.31], "O106": [4.37, 9.18, 3.05], "O107": [5.03, 2.86, 8.65], "Ru108": [3.37, 2.3, 9.87]}}, "gap_in_hse06_ev": 5.63, "gap_in_r2scan_ev": 4.49, "levels": [{"charges": "+2/+1", "above_valence_edge_in_hse06_ev": 1.76, "below_conduction_edge_in_hse06_ev": 3.88, "above_valence_edge_in_r2scan_ev": 0.01, "notes_on_hse06": ["Here a carrier lies mainly on the film's atoms beyond the defect's first neighbours at charge +2, in a trap that the film has anyway or that the defect made."]}, {"charges": "+1/0", "above_valence_edge_in_hse06_ev": 1.71, "below_conduction_edge_in_hse06_ev": 3.92, "above_valence_edge_in_r2scan_ev": 1.28}, {"charges": "0/−1", "above_valence_edge_in_hse06_ev": 2.62, "below_conduction_edge_in_hse06_ev": 3.01, "above_valence_edge_in_r2scan_ev": 2.05}, {"charges": "−1/−2", "above_valence_edge_in_hse06_ev": 3.72, "below_conduction_edge_in_hse06_ev": 1.92, "above_valence_edge_in_r2scan_ev": 2.88}, {"charges": "+2/0", "above_valence_edge_in_hse06_ev": 1.74, "below_conduction_edge_in_hse06_ev": 3.9, "above_valence_edge_in_r2scan_ev": 0.64, "notes_on_hse06": ["Here a carrier lies mainly on the film's atoms beyond the defect's first neighbours at charge +2, in a trap that the film has anyway or that the defect made."]}], "vertical_levels": [{"from_charge": "+1", "to_charge": "+2", "above_valence_edge_in_hse06_ev": -0.38, "below_conduction_edge_in_hse06_ev": 6.01, "notes_on_hse06": ["Here it lies within the valence band."]}, {"from_charge": "+1", "to_charge": "0", "above_valence_edge_in_hse06_ev": 2.61, "below_conduction_edge_in_hse06_ev": 3.03}, {"from_charge": "0", "to_charge": "+1", "above_valence_edge_in_hse06_ev": 0.86, "below_conduction_edge_in_hse06_ev": 4.77}, {"from_charge": "0", "to_charge": "−1", "above_valence_edge_in_hse06_ev": 3.56, "below_conduction_edge_in_hse06_ev": 2.07}, {"from_charge": "−1", "to_charge": "0", "above_valence_edge_in_hse06_ev": 1.71, "below_conduction_edge_in_hse06_ev": 3.92}, {"from_charge": "−1", "to_charge": "−2", "above_valence_edge_in_hse06_ev": 4.63, "below_conduction_edge_in_hse06_ev": 1.01}, {"from_charge": "−2", "to_charge": "−1", "above_valence_edge_in_hse06_ev": 2.48, "below_conduction_edge_in_hse06_ev": 3.15}], "u_by_charge_in_hse06_ev": {"0": 0.91, "−1": 1.09}, "states_in_hse06": [{"charge": "+2", "unpaired_electrons": 2, "carriers": "some trapped elsewhere in the film", "lowest_of_the_charges_tried_at_fermi_levels": "below 1.74 eV", "formation_energy_in_r2scan_ev": 7.26, "correction_included_in_hse06_ev": 0.09, "bonds_of_the_added_Ru": "O at 1.90, O at 1.96, O at 2.01, O at 2.03, O at 2.14, O at 2.21 Å", "new_bonds_between_anions": ["O45–O74 at 1.44 Å"], "atoms_with_most_spin": [{"atom": "Ru108", "spin": 1.51}, {"atom": "O58", "spin": 0.19, "from_the_added_atom_angstrom": 1.9, "bonds": "Ru at 1.90, Hf at 2.08, Hf at 2.23 Å"}, {"atom": "O107", "spin": 0.1, "from_the_added_atom_angstrom": 2.0, "bonds": "Ru at 2.03, Hf at 2.07, Hf at 2.42, Hf at 2.72 Å"}, {"atom": "O54", "spin": 0.1, "from_the_added_atom_angstrom": 2.0, "bonds": "Ru at 1.96, Hf at 2.16, Hf at 2.19 Å"}], "trapped_pairs": [{"what": "two holes, in a new bond", "mainly_on": [{"atom": "O45", "from_the_added_atom_angstrom": 5.1, "bonds": "O at 1.44, Hf at 2.14, Hf at 2.17 Å"}, {"atom": "O74", "from_the_added_atom_angstrom": 6.2, "bonds": "O at 1.44, Hf at 2.10, Hf at 2.28, Hf at 2.42 Å"}]}], "other_minima": [{"uncorrected_energy_over_this_in_hse06_ev": 0.84, "unpaired_electrons": 2}, {"uncorrected_energy_over_this_in_hse06_ev": 1.1, "unpaired_electrons": 4}, {"uncorrected_energy_over_this_in_hse06_ev": 1.3, "unpaired_electrons": 2, "carriers": "on or beside the defect"}], "unpaired_electrons_tried_in_either_method": [0, 2, 4], "starts": {"HSE06": 4, "r²SCAN": 17}, "largest_force_ev_per_angstrom": 0.015, "relaxed_positions_of_atoms_that_moved_over_0.15_angstrom": {"Hf4": [3.86, 1.03, 6.92], "Hf7": [5.71, 5.95, 0.4], "Hf13": [2.34, 3.98, 1.26], "Hf35": [3.45, 5.73, 3.82], "O42": [1.82, 5.54, 2.45], "O45": [4.33, 6.43, 2.0], "O58": [1.97, 2.49, -0.14], "O64": [6.4, 7.65, 1.21], "O65": [2.92, 0.84, 8.72], "O74": [5.21, 6.64, 3.12], "O76": [10.8, 6.43, 4.34], "O83": [7.68, 7.07, 3.81], "O91": [3.98, 6.46, 10.38], "O93": [6.39, 7.11, 9.88]}}, {"charge": "+1", "unpaired_electrons": 3, "carriers": "on or beside the defect", "formation_energy_in_r2scan_ev": 7.27, "correction_included_in_hse06_ev": -0.03, "bonds_of_the_added_Ru": "O at 1.86, O at 1.88, O at 1.93, O at 2.01, O at 2.04, O at 2.15 Å", "atoms_with_most_spin": [{"atom": "Ru108", "spin": 2.05}, {"atom": "O54", "spin": 0.27, "from_the_added_atom_angstrom": 1.9, "bonds": "Ru at 1.86, Hf at 2.28, Hf at 2.28 Å"}, {"atom": "O58", "spin": 0.23, "from_the_added_atom_angstrom": 1.9, "bonds": "Ru at 1.88, Hf at 2.19, Hf at 2.25 Å"}, {"atom": "O65", "spin": 0.15, "from_the_added_atom_angstrom": 1.9, "bonds": "Ru at 1.93, Hf at 2.08, Hf at 2.20 Å"}], "other_minima": [{"uncorrected_energy_over_this_in_hse06_ev": 0.49, "unpaired_electrons": 1}, {"uncorrected_energy_over_this_in_hse06_ev": 1.19, "unpaired_electrons": 3, "carriers": "some trapped elsewhere in the film"}], "unpaired_electrons_tried_in_either_method": [1, 3], "starts": {"HSE06": 3, "r²SCAN": 8}, "largest_force_ev_per_angstrom": 0.037, "relaxed_positions_of_atoms_that_moved_over_0.15_angstrom": {"Hf4": [3.87, 1.03, 6.9], "O54": [4.29, 1.21, 11.05], "O65": [2.9, 0.89, 8.74], "O107": [4.96, 2.72, 8.68]}}, {"charge": "0", "unpaired_electrons": 2, "carriers": "on or beside the defect", "lowest_of_the_charges_tried_at_fermi_levels": "above 1.74 eV and below 2.62 eV", "formation_energy_in_r2scan_ev": 8.55, "bonds_of_the_added_Ru": "O at 1.88, O at 1.96, O at 2.02, O at 2.06, O at 2.08, O at 2.22 Å", "atoms_with_most_spin": [{"atom": "Ru108", "spin": 1.5}, {"atom": "O58", "spin": 0.21, "from_the_added_atom_angstrom": 1.9, "bonds": "Ru at 1.88, Hf at 2.17, Hf at 2.23 Å"}], "other_minima": [{"uncorrected_energy_over_this_in_hse06_ev": 1.06, "unpaired_electrons": 4}], "unpaired_electrons_tried_in_either_method": [0, 2, 4], "starts": {"HSE06": 2, "r²SCAN": 12}, "largest_force_ev_per_angstrom": 0.033, "relaxed_positions_of_atoms_that_moved_over_0.15_angstrom": {"Hf4": [3.85, 1.03, 6.91], "O65": [2.9, 0.82, 8.71]}}, {"charge": "−1", "unpaired_electrons": 1, "carriers": "on or beside the defect", "lowest_of_the_charges_tried_at_fermi_levels": "above 2.62 eV and below 3.72 eV", "formation_energy_in_r2scan_ev": 10.6, "correction_included_in_hse06_ev": 0.22, "bonds_of_the_added_Ru": "O at 1.99, O at 2.02, O at 2.09, O at 2.14, O at 2.15, O at 2.23 Å", "atoms_with_most_spin": [{"atom": "Ru108", "spin": 0.82}], "other_minima": [{"uncorrected_energy_over_this_in_hse06_ev": 0.83, "unpaired_electrons": 3}], "unpaired_electrons_tried_in_either_method": [1, 3, 5], "starts": {"HSE06": 2, "r²SCAN": 13}, "largest_force_ev_per_angstrom": 0.021, "relaxed_positions_of_atoms_that_moved_over_0.15_angstrom": {"Hf4": [3.84, 1.03, 6.92]}}, {"charge": "−2", "unpaired_electrons": 0, "carriers": "on or beside the defect", "lowest_of_the_charges_tried_at_fermi_levels": "above 3.72 eV", "formation_energy_in_r2scan_ev": 13.47, "correction_included_in_hse06_ev": 0.55, "bonds_of_the_added_Ru": "O at 2.10, O at 2.11, O at 2.13, O at 2.14, O at 2.16, O at 2.27 Å", "other_minima": [{"uncorrected_energy_over_this_in_hse06_ev": 0.59, "unpaired_electrons": 2}, {"uncorrected_energy_over_this_in_hse06_ev": 0.85, "unpaired_electrons": 4}], "unpaired_electrons_tried_in_either_method": [0, 2, 4], "starts": {"HSE06": 3, "r²SCAN": 12}, "largest_force_ev_per_angstrom": 0.024, "relaxed_positions_of_atoms_that_moved_over_0.15_angstrom": {"Hf1": [2.89, 9.97, 4.32], "Hf4": [3.88, 1.13, 7.07], "Hf7": [5.64, 5.81, 0.51], "Hf8": [6.63, 2.79, 9.75], "Hf9": [0.17, 3.28, 9.66], "Hf13": [2.19, 3.88, 1.16], "Hf14": [4.29, 10.78, 1.3], "Hf27": [5.21, 2.89, 1.58], "Hf35": [3.65, 5.54, 3.66], "O38": [4.19, 0.71, 4.79], "O42": [1.86, 5.52, 2.53], "O43": [7.43, 1.06, 9.07], "O44": [7.3, 3.99, 8.1], "O45": [4.01, 4.76, 1.48], "O46": [0.16, 12.21, 8.79], "O48": [5.16, 5.5, 5.31], "O52": [4.61, 2.73, 5.93], "O54": [4.52, 1.25, 11.18], "O55": [5.39, 8.79, 7.81], "O58": [1.75, 2.47, -0.16], "O62": [7.29, 4.74, 10.71], "O63": [3.61, 1.74, 2.3], "O65": [2.78, 0.82, 8.73], "O67": [6.07, 9.66, 10.03], "O74": [5.29, 6.5, 2.98], "O77": [6.4, 1.82, 3.01], "O78": [5.14, 3.87, -0.41], "O81": [4.07, 5.32, 7.71], "O82": [4.5, 3.69, 3.54], "O83": [7.67, 7.05, 3.84], "O91": [3.92, 6.48, 10.48], "O93": [6.35, 7.01, 9.88], "O94": [7.03, 2.32, 0.64], "O95": [5.8, 0.49, 6.86], "O99": [6.6, 4.52, 1.94], "O105": [2.88, 10.23, 6.4], "O106": [4.36, 9.32, 3.1], "O107": [5.0, 2.57, 8.45], "Ru108": [3.44, 2.51, 9.9]}}]}